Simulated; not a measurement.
{"formula": "TiVCu4Al2", "space_group": "P4/mmm", "property": "plasma frequency and Fermi velocity", "method": {"name": "r²SCAN", "program": "The DFT code and BoltzTraP2 26.3.1", "known_error": "In our tests on 28 metals, its plasma frequencies missed the measured ones by 13% in the median and were mostly too high, most of all in the magnets Fe and FeSn, at 1.7 and 2.6 times the measured."}, "notes": ["BoltzTraP2 interpolated the bands from 176 irreducible k-points. The sums over the Fermi surface are at 300 K, without spin–orbit coupling, averaged over magnetic domains. The plasma frequency is Drude's, unscreened. All electrons are taken to have one mean free path λ, which isn't calculated. Correlations that make electrons heavier are left out.", "These are the figures of the magnetic order that is given, and can change much with that order.", "The remaining notes are on the crystal's structure and ground state.", "r²SCAN can give a metal moments that are too large, or that the real one lacks, and can choose the wrong order."], "caution": "The crystal's structure or ground state is in some doubt; see the notes after the results.", "structure": {"cell": {"a": 4.223, "c": 5.935}, "sites": [["Ti", "1a", 0, 0, 0], ["V", "1d", 0.5, 0.5, 0.5], ["Cu", "4i", 0, 0.5, 0.2467], ["Al", "1b", 0, 0, 0.5], ["Al", "1c", 0.5, 0.5, 0]], "relaxed_in": "r²SCAN", "starting_structure": "a calculated one from the Open Quantum Materials Database"}, "values": {"plasma_frequency_eV": 2.34, "rms_fermi_velocity_1e5_m_per_s": 2.46, "resistivity_times_mean_free_path_1e-16_ohm_m2": 23.5, "lowest_plasma_frequency_eV": 2.3, "highest_plasma_frequency_eV": 2.41, "resistivity_times_mean_free_path_along_best_axis_1e-16_ohm_m2": 22.3, "resistivity_times_mean_free_path_along_worst_axis_1e-16_ohm_m2": 24.2}, "ground_state": {"method": "r²SCAN", "program": "dft", "energy_above_hull_meV_per_atom": 59, "magnetic_order": "antiferromagnetic"}, "notes_on_the_results": {"notes": ["The plasma frequency is 2.30 eV in the ab plane and 2.41 along c, with a root mean square of 2.34. On their own k-mesh, these sums have 0.46 states per eV and atom at the Fermi level.", "The resistivity times λ is 24.2 × 10⁻¹⁶ Ω m² in the ab plane and 22.3 along c, with a harmonic mean of 23.5.", "The remaining notes are on the crystal's structure and ground state.", "In its magnetic order, a distortion strains the crystal by up to 0.4%, which is averaged out in the structure that is given."]}, "run_times": {"this_property": ["r²SCAN single point with band energies, 3 runs (16 atoms, 432 k-points, spin-polarised): from 28 s (bands at 72 k-points) to 65 s (bands at 320 k-points) on 16 vCPUs (AMD EPYC), summing to 2.4 min.", "BoltzTraP2, band interpolation and Boltzmann transport, 2 runs (16 atoms, 14 bands): 4 s (72 irreducible k-points) and 4 s (176 irreducible k-points) on 4 vCPUs (Intel Xeon).", "Together these used 38 vCPU-minutes."]}}